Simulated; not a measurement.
{"formula": "Sr3ScV2O9", "space_group": "P-3m1", "property": "orbital make-up of the electronic states", "method": {"name": "r²SCAN+U (U = 1 eV on V), with Löwdin's projections of the states", "program": "our DFT code", "known_error": "In our tests on eleven compounds of Cr to Ni, VASP's U, which acts on other orbitals than our DFT code's, gave the d states 1 to 9 points more of the valence edge, in one made the lowest empty state another band's, and moved the d states' centre up by up to 0.4 eV and the anion's p down by up to 0.6 in the five where those were compared, while another choice of orbitals often changes a share by 10 to 60% of itself."}, "notes": ["Our DFT code projects the states on free atoms' orbitals, made orthogonal by Löwdin's method, and our own script averages over energy, so counts and shares are approximate.", "A shell's centre is the mean energy of the middle 80% of its filled states, over all its element's atoms, and its marks are the means around their 10% and 90% points. Its count includes its share of the bonds, so a formally empty shell has one too.", "What a shell has below the lowest energy that is counted, as in the 2s bands of N, O and F, is left out, so its count can be short.", "Energies are from the Fermi level, and states are counted down to −12 eV. A shell may have gaps between its marks, so its centre is a mean and needn't be a level. Weight in a distant band can pull a mark far out, and the centre too.", "The U lowers the filled states of the shell that it acts on and raises the empty ones, so these figures depend on its size.", "Densities of states are of both spins, and are converged to about 5%, except beside narrow peaks and in dips. Those at the Fermi level are averaged over about 0.1 eV, so beside a steep edge they take in its tail.", "The rest of the states lies in shells that aren't named, such as most elements' outer s, or in no orbital, as between the atoms. Most metals' empty p shells aren't projected on, so their neighbours' counts and shares take in part of that weight.", "The empty d shell of Sr is projected on for the shares, and not for the counts.", "The d shells of Sr and Sc are wide enough to take in part of the neighbours' states, so their weight in the filled states and at the Fermi level can be too high.", "The remaining notes are on the crystal's structure and ground state.", "r²SCAN+U can choose the wrong magnetic order, or give one to a crystal that really has none.", "A U can give moments to a compound with one d electron that really has none, as it does the metal SrVO₃, and VO₂, whose ions really pair."], "caution": "The crystal's structure or ground state is in some doubt; see the notes after the results.", "structure": {"cell": {"a": 5.522, "c": 6.773}, "sites": [["Sr", "1a", 0, 0, 0], ["Sr", "2d", "1/3", "2/3", 0.3268], ["Sc", "1b", 0, 0, 0.5], ["V", "2d", "1/3", "2/3", 0.8337], ["O", "3e", 0.5, 0, 0], ["O", "6i", 0.174, 0.826, 0.6788]], "relaxed_in": "r²SCAN+U (U = 1 eV on V)", "starting_structure": "a calculated one from the Alexandria database"}, "values": {"filled_shells": {"Sc 3d": {"electrons_per_atom": 1.3, "centre_eV": -4.57, "lower_mark_eV": -6.0, "upper_mark_eV": -2.6}, "V 3d": {"electrons_per_atom": 2.9, "centre_eV": -4.95, "lower_mark_eV": -6.2, "upper_mark_eV": -1.0}, "O 2p": {"electrons_per_atom": 5.0, "centre_eV": -4.01, "lower_mark_eV": -5.9, "upper_mark_eV": -2.3}}, "states_at_the_fermi_level_per_eV_per_atom": 0.17, "mean_states_per_eV_per_atom_in_ranges_from_the_fermi_level": {"−1.5 to 0 eV": 0.044, "−0.3 to 0 eV": 0.14, "0 to 0.3 eV": 0.21, "0 to 1.5 eV": 0.36}, "shares_at_the_fermi_level_percent": {"V 3d": 73, "O 2p": 20, "Sc 3d": 3, "Sr 4d": 2, "the rest": 1}, "states_at_the_fermi_level_per_eV_per_atom_of_its_element": {"Sr 4d": 0.02, "Sc 3d": 0.068, "V 3d": 0.95, "O 2p": 0.059}}, "ground_state": {"method": "r²SCAN+U", "program": "our DFT code", "energy_above_hull_meV_per_atom": 50, "magnetic_order": "ferromagnetic", "kind_of_order_is_decided_in_this_method": false}, "notes_on_the_results": {"notes": ["Within 1.5 eV of the Fermi level the density of states, per eV and atom and averaged over about 0.1 eV, is highest (0.72) at +0.85 eV. It stays above half of that from +0.43 to +1.03 eV. Unaveraged, it is under 0.002, as in a gap or a very light band, from about −1.63 to −0.73 eV.", "The remaining notes are on the crystal's structure and ground state.", "The magnetic order is undecided, since the lowest states are too close to rank with confidence.", "The electrons with a U may settle in several states, and this is the lowest that a search found in this cell.", "The ground state's Fermi level lies about 0.7 eV above a gap of about 0.9 eV, with 1 electron between them for every 15 atoms.", "The crystal comes out as a metal with its U, which suits insulators: a U favours moments, and an order of charges or orbitals that would open a gap can be missed."]}, "run_times": {"this_property": ["Our DFT code, r²SCAN+U single point with density of states, 2 runs (15 atoms, 384 k-points, 1,960-point k-mesh for the density of states, spin-polarised): 2.3 to 2.5 min each on 16 vCPUs (AMD EPYC).", "Of these, the runs added for the analysis of the shells (methods run: r²SCAN+U) used 37 vCPU-minutes.", "Of these, the runs added for the analysis of the Fermi level (methods run: r²SCAN+U) used 41 vCPU-minutes.", "A calculation may also rest on runs that weren't added for it."]}}